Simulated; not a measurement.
{"material": "amorphous Mg₀.₈Al₀.₂O₁.₁ on SiGe₃", "family": "amorphous insulators on silicon, germanium and other cubic channels", "design": {"channel": "SiGe3", "host": "Mg", "guest": "Al", "share": 0.2, "nitrogen": 0}, "what": "one periodic stack of amorphous Mg₀.₈Al₀.₂O₁.₁ and SiGe₃(001), with two interfaces", "formula": "Al14Mg56Ge64O93Si24", "method": "A stack is periodic, with two abrupt interfaces on SiGe₃(001), and has no native oxide, interlayer, hydrogen or fixed charge. The insulator has just enough extra anions to take the electrons of the faces' cut bonds. The channel is an unstrained, ordered cell of eight atoms, and not a random alloy. The insulator was melted and quenched between the faces by the learned potential PET-MAD, with every mass set to 25 u, under restraints that keep the channel whole, its back bonds free of anions, the anions apart and the film unpolarised. Then r²SCAN relaxed it for up to about eight steps at one k-point, with the channel's inner planes held, and lined up the two sides by the potentials at their atoms. The insulator's edges are medians over 6 cells of the glass alone, which PET-MAD quenched and r²SCAN relaxed. They are from PBE0 with 1/ε∞ of exact exchange, in one snapshot of PET-MAD's zero-point and 300 K vibrations. The channel's edges are HSE06's at r²SCAN's lattice, with the valence edge raised as spin–orbit coupling raises r²SCAN's. The code is our DFT code, but for the channel's lattice and spin–orbit shift and the glass's ε∞, which are VASP's.", "check_against_measurements": {"summary": "This method failed its check, against internal photoemission from one group on 12 channels and photoemission from seven groups on silicon. Between channels, a change in the insulator's conduction edge over the channel's valence edge was 0.68 eV off (root mean square), where 0.5 was allowed and predicting no change gives 0.70. A change of insulator was 0.69 eV off for electrons, against 0.64, and 0.87 for holes, against 0.92. Without silica, both were about twice as far off as predicting no change. Against internal photoemission, the conduction edges of insulators other than silica lay 0.5 eV too low on silicon, on average, and 0.5 eV too high on germanium. Barriers for holes were 0.7 eV too high on average, and Al₂O₃'s and HfO₂'s on silicon 0.9 to 2.3 eV too high. Nine of the alloy channels weren't compared, SiGe among them. The channel's gap, which the barrier for electrons subtracts, is unchecked, as are the density, the permittivity and the bonds.", "properties": {}}, "caveats": ["The potential feels no long-range field, and it sets where the ions near the interface end up, and so the interface's dipole. Melting eight pairs again in r²SCAN moved their mean barriers by up to 0.7 eV, and the standard errors leave that out.", "A stack has a gap if r²SCAN gives it over 0.3 eV at its one k-point. The others are averaged in, and the mean is unsound if they are the majority.", "By our own rule, a cell is partly crystallised if its cations' strongest Bragg peak is over half a perfect crystal's. Glassy ones have 0.15 to 0.4 of it, and some lie between.", "The hybrid's gaps of these glasses can miss those of real films by about 2 eV either way. Silica's is 9.9 eV against a measured 8.9 (Afanas'ev and Stesmans, 2000)."], "this_stack": {"electron_barrier_ev": 1.898, "hole_barrier_ev": 3.352, "r2scan_gap_at_one_k_point_ev": 1.102}, "mean_of_all_stacks": {"electron_barrier_ev": 1.978, "hole_barrier_ev": 3.273, "percent_with_a_gap": 100.0}, "partly_crystallised": false, "strongest_bragg_peak_of_the_cations": 0.173, "mean_atom_of_the_channel_faces": {"bonds_to_insulator_anions": 2.062, "bonds_to_insulator_cations": 0.25, "bonds_along_the_face": 0.0, "share_with_under_four_bonds": 0.0}, "largest_force_left_ev_angstrom": 0.047, "quench_ps": 14.1, "structure_from_learned_potential": {"lattice_angstrom": [[11.229, 0.0, 0.0], [0.0, 11.229, 0.0], [0.0, 0.0, 31.49]], "sites_fractional": [["Ge", 0.0, 0.0053, 0.4318], ["Ge", 0.2262, 0.1945, 0.4476], ["Ge", 0.0255, 0.5134, 0.4399], ["Ge", 0.2183, 0.7425, 0.4405], ["Ge", 0.5301, 0.0195, 0.4512], ["Ge", 0.7212, 0.2585, 0.4494], ["Ge", 0.5067, 0.5128, 0.4438], ["Ge", 0.7806, 0.7873, 0.4461], ["Ge", 0.3748, 0.1039, 0.4021], ["Ge", 0.3678, 0.627, 0.4012], ["Ge", 0.8645, 0.1462, 0.4011], ["Ge", 0.8721, 0.6252, 0.4021], ["Si", 0.1381, 0.3651, 0.4025], ["Si", 0.1178, 0.8709, 0.3918], ["Si", 0.6178, 0.3797, 0.3985], ["Si", 0.6332, 0.8855, 0.4022], ["Si", 0.2497, 0.994, 0.3549], ["Si", 0.2508, 0.4957, 0.3576], ["Si", 0.7518, 0.0059, 0.3574], ["Si", 0.7472, 0.4987, 0.3575], ["Ge", 0.0036, 0.2568, 0.3572], ["Ge", 0.9921, 0.744, 0.3537], ["Ge", 0.494, 0.2465, 0.358], ["Ge", 0.5032, 0.7548, 0.3595], ["Ge", 0.1264, 0.1236, 0.312], ["Ge", 0.3736, 0.3764, 0.312], ["Ge", 0.1264, 0.6236, 0.312], ["Ge", 0.3736, 0.8764, 0.312], ["Ge", 0.6264, 0.1236, 0.312], ["Ge", 0.8736, 0.3764, 0.312], ["Ge", 0.6264, 0.6236, 0.312], ["Ge", 0.8736, 0.8764, 0.312], ["Ge", 0.0014, 0.9986, 0.2664], ["Ge", 0.2486, 0.2514, 0.2664], ["Ge", 0.0014, 0.4986, 0.2664], ["Ge", 0.2486, 0.7514, 0.2664], ["Ge", 0.5014, 0.9986, 0.2664], ["Ge", 0.7486, 0.2514, 0.2664], ["Ge", 0.5014, 0.4986, 0.2664], ["Ge", 0.7486, 0.7514, 0.2664], ["Ge", 0.3736, 0.1236, 0.2219], ["Ge", 0.3736, 0.6236, 0.2219], ["Ge", 0.8736, 0.1236, 0.2219], ["Ge", 0.8736, 0.6236, 0.2219], ["Si", 0.1264, 0.3764, 0.2219], ["Si", 0.1264, 0.8764, 0.2219], ["Si", 0.6264, 0.3764, 0.2219], ["Si", 0.6264, 0.8764, 0.2219], ["Si", 0.2486, 0.9986, 0.1783], ["Si", 0.2486, 0.4986, 0.1783], ["Si", 0.7486, 0.9986, 0.1783], ["Si", 0.7486, 0.4986, 0.1783], ["Ge", 0.0014, 0.2514, 0.1783], ["Ge", 0.0014, 0.7514, 0.1783], ["Ge", 0.5014, 0.2514, 0.1783], ["Ge", 0.5014, 0.7514, 0.1783], ["Ge", 0.1264, 0.1236, 0.1337], ["Ge", 0.3736, 0.3764, 0.1337], ["Ge", 0.1264, 0.6236, 0.1337], ["Ge", 0.3736, 0.8764, 0.1337], ["Ge", 0.6264, 0.1236, 0.1337], ["Ge", 0.8736, 0.3764, 0.1337], ["Ge", 0.6264, 0.6236, 0.1337], ["Ge", 0.8736, 0.8764, 0.1337], ["Ge", 0.0112, 0.9906, 0.0881], ["Ge", 0.2516, 0.2518, 0.0842], ["Ge", 0.0064, 0.4963, 0.0871], ["Ge", 0.261, 0.7428, 0.0887], ["Ge", 0.5009, 0.9993, 0.0853], ["Ge", 0.7498, 0.2513, 0.0914], ["Ge", 0.4981, 0.5057, 0.0868], ["Ge", 0.752, 0.75, 0.0834], ["Ge", 0.3741, 0.1217, 0.0368], ["Ge", 0.3655, 0.6155, 0.0367], ["Ge", 0.8775, 0.1222, 0.0505], ["Ge", 0.8817, 0.6141, 0.0398], ["Si", 0.1443, 0.394, 0.039], ["Si", 0.1482, 0.8696, 0.0446], ["Si", 0.6363, 0.3844, 0.0487], ["Si", 0.6281, 0.8811, 0.0378], ["Si", 0.2673, 0.9738, 0.9923], ["Si", 0.2341, 0.511, 0.9749], ["Si", 0.7411, 0.0309, 0.0019], ["Si", 0.7643, 0.4759, 0.9979], ["Ge", 0.9852, 0.2725, 0.0085], ["Ge", 0.0415, 0.7236, 0.0024], ["Ge", 0.5353, 0.2469, 0.0032], ["Ge", 0.4807, 0.7725, 0.9923], ["O", 0.9264, 0.2948, 0.5681], ["O", 0.9083, 0.8167, 0.7963], ["Mg", 0.0715, 0.9483, 0.5971], ["Al", 0.6979, 0.3172, 0.6314], ["Mg", 0.7244, 0.5933, 0.6061], ["Mg", 0.3224, 0.8609, 0.6775], ["O", 0.3238, 0.2132, 0.4905], ["O", 0.0485, 0.8211, 0.7062], ["O", 0.6306, 0.1354, 0.466], ["O", 0.7419, 0.3382, 0.4959], ["Mg", 0.1529, 0.9598, 0.5192], ["Mg", 0.1027, 0.2443, 0.8264], ["O", 0.4059, 0.2493, 0.7244], ["Al", 0.3462, 0.3481, 0.5182], ["O", 0.4813, 0.0503, 0.5957], ["O", 0.7057, 0.5468, 0.5445], ["Mg", 0.7561, 0.1096, 0.7948], ["O", 0.3234, 0.1961, 0.6318], ["O", 0.107, 0.3602, 0.6208], ["Mg", 0.1334, 0.5056, 0.8923], ["Mg", 0.3167, 0.1148, 0.6895], ["Mg", 0.3962, 0.5006, 0.5995], ["O", 0.7243, 0.5134, 0.7449], ["Mg", 0.193, 0.5394, 0.796], ["Al", 0.3509, 0.7274, 0.7622], ["Mg", 0.3157, 0.903, 0.8252], ["O", 0.6891, 0.53, 0.9593], ["O", 0.2003, 0.9838, 0.6606], ["Al", 0.973, 0.7284, 0.6656], ["O", 0.8184, 0.0161, 0.9578], ["O", 0.0821, 0.3334, 0.7751], ["O", 0.5452, 0.5919, 0.6135], ["Mg", 0.5667, 0.0014, 0.843], ["O", 0.1302, 0.6235, 0.4655], ["Al", 0.2241, 0.3051, 0.6504], ["O", 0.3762, 0.7779, 0.6256], ["Mg", 0.8369, 0.5283, 0.6893], ["O", 0.3806, 0.0265, 0.8608], ["O", 0.4601, 0.2674, 0.867], ["O", 0.5154, 0.7404, 0.9375], ["O", 0.4989, 0.4817, 0.7071], ["O", 0.7192, 0.6607, 0.8195], ["O", 0.1803, 0.0105, 0.9535], ["Mg", 0.0986, 0.2629, 0.5631], ["Mg", 0.4855, 0.2242, 0.6004], ["O", 0.6018, 0.6252, 0.4641], ["O", 0.7879, 0.7918, 0.8855], ["O", 0.2362, 0.4851, 0.74], ["O", 0.7154, 0.9724, 0.6809], ["Mg", 0.95, 0.7733, 0.9043], ["Mg", 0.4261, 0.4293, 0.8459], ["Mg", 0.1176, 0.5277, 0.5239], ["O", 0.3063, 0.237, 0.8045], ["O", 0.9371, 0.1652, 0.8292], ["O", 0.665, 0.1515, 0.9865], ["Mg", 0.9517, 0.5222, 0.834], ["Al", 0.5132, 0.739, 0.6018], ["O", 0.9803, 0.455, 0.4873], ["O", 0.3569, 0.5376, 0.9474], ["Mg", 0.4826, 0.24, 0.7825], ["O", 0.7716, 0.9817, 0.8368], ["O", 0.1424, 0.927, 0.8288], ["O", 0.2722, 0.5194, 0.853], ["O", 0.2622, 0.8801, 0.564], ["O", 0.9517, 0.9473, 0.6406], ["O", 0.7782, 0.4519, 0.6369], ["Mg", 0.1702, 0.9962, 0.8883], ["Mg", 0.3407, 0.555, 0.6985], ["O", 0.7628, 0.2477, 0.8928], ["Mg", 0.5291, 0.4813, 0.9402], ["O", 0.0987, 0.7563, 0.6188], ["O", 0.6586, 0.2757, 0.579], ["O", 0.7676, 0.0052, 0.5646], ["O", 0.3059, 0.7972, 0.8795], ["Mg", 0.5839, 0.2059, 0.9051], ["Mg", 0.061, 0.4819, 0.7263], ["O", 0.0007, 0.5829, 0.777], ["Mg", 0.8168, 0.3663, 0.7587], ["O", 0.1685, 0.4137, 0.9431], ["O", 0.459, 0.4331, 0.4893], ["Mg", 0.0131, 0.2321, 0.7295], ["Al", 0.2444, 0.75, 0.5965], ["O", 0.7935, 0.2022, 0.7465], ["Mg", 0.9341, 0.3412, 0.6343], ["O", 0.4725, 0.6284, 0.7741], ["Mg", 0.4532, 0.8989, 0.9059], ["O", 0.1909, 0.1757, 0.8775], ["Mg", 0.3886, 0.8401, 0.5203], ["O", 0.2569, 0.841, 0.4811], ["O", 0.9923, 0.5588, 0.5649], ["Al", 0.5661, 0.5114, 0.7545], ["Mg", 0.9974, 0.991, 0.9536], ["O", 0.6171, 0.8518, 0.6106], ["O", 0.2514, 0.598, 0.5816], ["O", 0.9799, 0.8133, 0.9629], ["O", 0.0167, 0.3691, 0.8711], ["Mg", 0.8136, 0.2132, 0.9494], ["O", 0.5155, 0.7374, 0.5436], ["Mg", 0.0998, 0.5401, 0.6147], ["Mg", 0.5576, 0.9816, 0.6495], ["Mg", 0.1589, 0.7535, 0.8501], ["O", 0.9796, 0.0691, 0.7148], ["O", 0.8116, 0.2113, 0.6412], ["O", 0.8513, 0.7254, 0.6205], ["Mg", 0.0542, 0.7617, 0.765], ["Mg", 0.2988, 0.0461, 0.5975], ["O", 0.3806, 0.8974, 0.9723], ["O", 0.4396, 0.984, 0.6952], ["Mg", 0.5953, 0.9704, 0.5583], ["Mg", 0.9701, 0.7251, 0.5745], ["Mg", 0.8261, 0.6506, 0.7672], ["Al", 0.6378, 0.6658, 0.5165], ["O", 0.0074, 0.8739, 0.544], ["Mg", 0.7832, 0.8595, 0.7215], ["O", 0.1761, 0.2401, 0.6985], ["Mg", 0.8541, 0.9161, 0.5224], ["O", 0.1442, 0.6281, 0.9714], ["O", 0.5471, 0.4072, 0.797], ["O", 0.0202, 0.5753, 0.6705], ["O", 0.9276, 0.3792, 0.7066], ["O", 0.7489, 0.7774, 0.5027], ["O", 0.855, 0.362, 0.9841], ["O", 0.5601, 0.8273, 0.8557], ["O", 0.1458, 0.0886, 0.5669], ["O", 0.6755, 0.8528, 0.7695], ["O", 0.8942, 0.9083, 0.4604], ["O", 0.9934, 0.9492, 0.8934], ["Al", 0.0523, 0.9656, 0.6835], ["Mg", 0.3794, 0.6444, 0.8959], ["Mg", 0.6672, 0.4938, 0.8349], ["Mg", 0.5371, 0.9646, 0.7482], ["O", 0.994, 0.1913, 0.9575], ["Mg", 0.6375, 0.7037, 0.8928], ["O", 0.5943, 0.031, 0.9038], ["Mg", 0.8696, 0.436, 0.5344], ["O", 0.5623, 0.2828, 0.6543], ["Mg", 0.7593, 0.9656, 0.9003], ["Al", 0.8763, 0.2887, 0.8571], ["O", 0.2001, 0.3808, 0.5303], ["Mg", 0.1064, 0.2692, 0.9193], ["Mg", 0.7884, 0.8991, 0.6231], ["Mg", 0.6054, 0.3896, 0.5351], ["O", 0.576, 0.0945, 0.7901], ["Mg", 0.5609, 0.7539, 0.8009], ["Mg", 0.8165, 0.1148, 0.6928], ["O", 0.4365, 0.3595, 0.564], ["O", 0.4199, 0.8603, 0.7791], ["O", 0.8185, 0.4068, 0.824], ["O", 0.1123, 0.0782, 0.4672], ["Mg", 0.9676, 0.9808, 0.8324], ["O", 0.5394, 0.5437, 0.8789], ["O", 0.525, 0.3101, 0.952], ["O", 0.2161, 0.7146, 0.7916], ["O", 0.845, 0.7035, 0.7062], ["Al", 0.338, 0.1767, 0.8552], ["Mg", 0.2485, 0.3105, 0.7508], ["O", 0.3348, 0.423, 0.6548], ["Al", 0.7702, 0.8223, 0.8263], ["O", 0.319, 0.7194, 0.7093], ["Mg", 0.8049, 0.174, 0.5763], ["Al", 0.4565, 0.3477, 0.6854], ["O", 0.5043, 0.959, 0.5018], ["O", 0.0364, 0.6414, 0.8719]]}, "structure_after_r2scan": {"lattice_angstrom": [[11.229, 0.0, 0.0], [0.0, 11.229, 0.0], [0.0, 0.0, 31.49]], "sites_fractional": [["Ge", 0.9959, 0.0045, 0.4315], ["Ge", 0.221, 0.1934, 0.4484], ["Ge", 0.0215, 0.5127, 0.4412], ["Ge", 0.2116, 0.741, 0.4409], ["Ge", 0.5254, 0.0182, 0.4505], ["Ge", 0.7134, 0.2565, 0.4498], ["Ge", 0.5005, 0.51, 0.4434], ["Ge", 0.7781, 0.7868, 0.446], ["Ge", 0.3698, 0.1047, 0.4026], ["Ge", 0.3636, 0.6277, 0.4019], ["Ge", 0.8612, 0.1463, 0.4021], ["Ge", 0.871, 0.6247, 0.4029], ["Si", 0.1331, 0.3656, 0.4035], ["Si", 0.1151, 0.8702, 0.3922], ["Si", 0.6144, 0.379, 0.3988], ["Si", 0.6312, 0.8853, 0.4024], ["Si", 0.2486, 0.9927, 0.3547], ["Si", 0.2493, 0.4946, 0.3576], ["Si", 0.751, 0.0052, 0.3573], ["Si", 0.7459, 0.498, 0.3575], ["Ge", 0.0017, 0.2553, 0.3572], ["Ge", 0.9905, 0.743, 0.3535], ["Ge", 0.4927, 0.2454, 0.3576], ["Ge", 0.502, 0.7535, 0.3592], ["Ge", 0.1264, 0.1236, 0.312], ["Ge", 0.3736, 0.3764, 0.312], ["Ge", 0.1264, 0.6236, 0.312], ["Ge", 0.3736, 0.8764, 0.312], ["Ge", 0.6264, 0.1236, 0.312], ["Ge", 0.8736, 0.3764, 0.312], ["Ge", 0.6264, 0.6236, 0.312], ["Ge", 0.8736, 0.8764, 0.312], ["Ge", 0.0014, 0.9986, 0.2664], ["Ge", 0.2486, 0.2514, 0.2664], ["Ge", 0.0014, 0.4986, 0.2664], ["Ge", 0.2486, 0.7514, 0.2664], ["Ge", 0.5014, 0.9986, 0.2664], ["Ge", 0.7486, 0.2514, 0.2664], ["Ge", 0.5014, 0.4986, 0.2664], ["Ge", 0.7486, 0.7514, 0.2664], ["Ge", 0.3736, 0.1236, 0.2219], ["Ge", 0.3736, 0.6236, 0.2219], ["Ge", 0.8736, 0.1236, 0.2219], ["Ge", 0.8736, 0.6236, 0.2219], ["Si", 0.1264, 0.3764, 0.2219], ["Si", 0.1264, 0.8764, 0.2219], ["Si", 0.6264, 0.3764, 0.2219], ["Si", 0.6264, 0.8764, 0.2219], ["Si", 0.2486, 0.9986, 0.1783], ["Si", 0.2486, 0.4986, 0.1783], ["Si", 0.7486, 0.9986, 0.1783], ["Si", 0.7486, 0.4986, 0.1783], ["Ge", 0.0014, 0.2514, 0.1783], ["Ge", 0.0014, 0.7514, 0.1783], ["Ge", 0.5014, 0.2514, 0.1783], ["Ge", 0.5014, 0.7514, 0.1783], ["Ge", 0.1264, 0.1236, 0.1337], ["Ge", 0.3736, 0.3764, 0.1337], ["Ge", 0.1264, 0.6236, 0.1337], ["Ge", 0.3736, 0.8764, 0.1337], ["Ge", 0.6264, 0.1236, 0.1337], ["Ge", 0.8736, 0.3764, 0.1337], ["Ge", 0.6264, 0.6236, 0.1337], ["Ge", 0.8736, 0.8764, 0.1337], ["Ge", 0.008, 0.9929, 0.0893], ["Ge", 0.2487, 0.2532, 0.0852], ["Ge", 0.0036, 0.4964, 0.088], ["Ge", 0.26, 0.7432, 0.0896], ["Ge", 0.4985, 0.0002, 0.0854], ["Ge", 0.7495, 0.2498, 0.0921], ["Ge", 0.4956, 0.5071, 0.0879], ["Ge", 0.7489, 0.7511, 0.0847], ["Ge", 0.3678, 0.1225, 0.0378], ["Ge", 0.3601, 0.6133, 0.037], ["Ge", 0.8723, 0.1183, 0.0498], ["Ge", 0.8739, 0.6132, 0.042], ["Si", 0.1373, 0.391, 0.0392], ["Si", 0.1418, 0.8704, 0.0477], ["Si", 0.6305, 0.3813, 0.0512], ["Si", 0.6237, 0.8793, 0.0378], ["Si", 0.2556, 0.9748, 0.9958], ["Si", 0.2196, 0.5143, 0.9773], ["Si", 0.7338, 0.0303, 0.0017], ["Si", 0.7543, 0.4738, 0.0012], ["Ge", 0.9768, 0.2708, 0.0093], ["Ge", 0.0315, 0.7277, 0.0076], ["Ge", 0.528, 0.2479, 0.0054], ["Ge", 0.4701, 0.7727, 0.9947], ["O", 0.914, 0.2919, 0.5663], ["O", 0.9306, 0.8132, 0.8106], ["Mg", 0.0628, 0.9522, 0.5977], ["Al", 0.6834, 0.3151, 0.6318], ["Mg", 0.7132, 0.5907, 0.6064], ["Mg", 0.3027, 0.8574, 0.6759], ["O", 0.317, 0.209, 0.4919], ["O", 0.023, 0.8179, 0.706], ["O", 0.6233, 0.134, 0.4676], ["O", 0.7324, 0.3366, 0.4965], ["Mg", 0.1417, 0.9561, 0.5193], ["Mg", 0.0947, 0.2338, 0.8271], ["O", 0.3898, 0.2484, 0.7255], ["Al", 0.3362, 0.3475, 0.518], ["O", 0.4688, 0.0534, 0.5935], ["O", 0.6965, 0.5461, 0.5446], ["Mg", 0.7114, 0.0533, 0.7853], ["O", 0.3075, 0.1968, 0.6308], ["O", 0.0927, 0.3611, 0.6197], ["Mg", 0.1166, 0.5107, 0.894], ["Mg", 0.2944, 0.1142, 0.6876], ["Mg", 0.3833, 0.5009, 0.6], ["O", 0.7032, 0.5056, 0.7489], ["Mg", 0.1837, 0.5553, 0.8], ["Al", 0.3379, 0.7356, 0.7637], ["Mg", 0.2934, 0.8987, 0.8271], ["O", 0.6749, 0.5282, 0.9639], ["O", 0.1794, 0.9812, 0.6607], ["Al", 0.9517, 0.7187, 0.6679], ["O", 0.8064, 0.0169, 0.9563], ["O", 0.067, 0.3218, 0.7757], ["O", 0.5347, 0.5897, 0.6139], ["Mg", 0.5296, 0.0039, 0.8467], ["O", 0.1255, 0.6226, 0.4663], ["Al", 0.2092, 0.3069, 0.6495], ["O", 0.3631, 0.7691, 0.6256], ["Mg", 0.8199, 0.5147, 0.6915], ["O", 0.3569, 0.0267, 0.8656], ["O", 0.4446, 0.2694, 0.8703], ["O", 0.4967, 0.7433, 0.9396], ["O", 0.4762, 0.4839, 0.7099], ["O", 0.7128, 0.6765, 0.8185], ["O", 0.1691, 0.011, 0.957], ["Mg", 0.0872, 0.262, 0.5611], ["Mg", 0.4717, 0.2267, 0.6007], ["O", 0.596, 0.6213, 0.4638], ["O", 0.7695, 0.785, 0.893], ["O", 0.2194, 0.4879, 0.745], ["O", 0.6992, 0.9722, 0.6732], ["Mg", 0.9319, 0.7598, 0.9134], ["Mg", 0.4111, 0.4317, 0.8499], ["Mg", 0.1104, 0.5291, 0.5269], ["O", 0.2905, 0.2406, 0.8074], ["O", 0.934, 0.1647, 0.8377], ["O", 0.6566, 0.1518, 0.9885], ["Mg", 0.9393, 0.5164, 0.8359], ["Al", 0.5001, 0.7347, 0.6001], ["O", 0.9731, 0.458, 0.4887], ["O", 0.3402, 0.5424, 0.9483], ["Mg", 0.4638, 0.2448, 0.7847], ["O", 0.7612, 0.9659, 0.8383], ["O", 0.1328, 0.9599, 0.828], ["O", 0.2599, 0.5258, 0.8563], ["O", 0.2516, 0.8789, 0.5649], ["O", 0.9371, 0.951, 0.6381], ["O", 0.7655, 0.4488, 0.6372], ["Mg", 0.1738, 0.9954, 0.8905], ["Mg", 0.3176, 0.5559, 0.7007], ["O", 0.7473, 0.2515, 0.8954], ["Mg", 0.5144, 0.486, 0.9418], ["O", 0.0887, 0.7448, 0.6204], ["O", 0.6442, 0.2749, 0.5794], ["O", 0.7558, 0.0054, 0.5627], ["O", 0.2656, 0.8089, 0.8839], ["Mg", 0.571, 0.2094, 0.907], ["Mg", 0.0419, 0.4708, 0.7323], ["O", 0.9865, 0.5835, 0.7793], ["Mg", 0.7863, 0.3448, 0.7607], ["O", 0.1496, 0.4202, 0.9453], ["O", 0.4505, 0.4296, 0.4889], ["Mg", 0.0032, 0.2282, 0.7282], ["Al", 0.2315, 0.7458, 0.5957], ["O", 0.7536, 0.1809, 0.7478], ["Mg", 0.9195, 0.3396, 0.6291], ["O", 0.4665, 0.6437, 0.7752], ["Mg", 0.4281, 0.8996, 0.9096], ["O", 0.1796, 0.181, 0.8817], ["Mg", 0.379, 0.838, 0.52], ["O", 0.2456, 0.8383, 0.4824], ["O", 0.9779, 0.5566, 0.5668], ["Al", 0.5449, 0.5157, 0.7566], ["Mg", 0.9881, 0.9864, 0.9526], ["O", 0.6017, 0.8504, 0.607], ["O", 0.2374, 0.595, 0.5793], ["O", 0.9582, 0.8165, 0.9703], ["O", 0.9992, 0.3757, 0.8735], ["Mg", 0.8035, 0.2154, 0.9506], ["O", 0.5017, 0.7288, 0.5421], ["Mg", 0.0855, 0.5427, 0.6169], ["Mg", 0.5393, 0.9797, 0.6463], ["Mg", 0.0991, 0.7892, 0.8515], ["O", 0.9618, 0.0687, 0.7142], ["O", 0.7985, 0.2111, 0.6407], ["O", 0.8376, 0.7255, 0.6228], ["Mg", 0.0427, 0.7601, 0.7644], ["Mg", 0.2888, 0.05, 0.5944], ["O", 0.3678, 0.8966, 0.9764], ["O", 0.4185, 0.9849, 0.6916], ["Mg", 0.5837, 0.9737, 0.5563], ["Mg", 0.9582, 0.724, 0.5765], ["Mg", 0.8125, 0.6364, 0.7674], ["Al", 0.6292, 0.664, 0.5158], ["O", 0.997, 0.8715, 0.5456], ["Mg", 0.732, 0.8432, 0.711], ["O", 0.162, 0.2448, 0.698], ["Mg", 0.8463, 0.9147, 0.522], ["O", 0.1311, 0.6336, 0.9758], ["O", 0.5242, 0.4133, 0.7994], ["O", 0.0002, 0.567, 0.6736], ["O", 0.9034, 0.3715, 0.713], ["O", 0.7418, 0.7753, 0.5022], ["O", 0.8469, 0.363, 0.9865], ["O", 0.525, 0.8278, 0.858], ["O", 0.1352, 0.0887, 0.5655], ["O", 0.6495, 0.8872, 0.7613], ["O", 0.8905, 0.9076, 0.4607], ["O", 0.9994, 0.9195, 0.8944], ["Al", 0.0302, 0.9628, 0.6828], ["Mg", 0.3456, 0.6539, 0.8959], ["Mg", 0.652, 0.4955, 0.835], ["Mg", 0.4972, 0.9802, 0.7472], ["O", 0.9826, 0.1921, 0.9581], ["Mg", 0.6095, 0.7073, 0.893], ["O", 0.5726, 0.0328, 0.9063], ["Mg", 0.8585, 0.4363, 0.5336], ["O", 0.5464, 0.2879, 0.6549], ["Mg", 0.7298, 0.9628, 0.9017], ["Al", 0.8612, 0.2882, 0.8588], ["O", 0.1894, 0.3785, 0.5291], ["Mg", 0.0887, 0.2769, 0.9195], ["Mg", 0.776, 0.9036, 0.6196], ["Mg", 0.5941, 0.3893, 0.535], ["O", 0.54, 0.0924, 0.7941], ["Mg", 0.5573, 0.7773, 0.7995], ["Mg", 0.7984, 0.1103, 0.6919], ["O", 0.4237, 0.3612, 0.5643], ["O", 0.4, 0.8705, 0.7801], ["O", 0.8018, 0.405, 0.8252], ["O", 0.1067, 0.0771, 0.4673], ["Mg", 0.9597, 0.9917, 0.8362], ["O", 0.531, 0.5445, 0.8807], ["O", 0.5128, 0.3131, 0.955], ["O", 0.2023, 0.7293, 0.7948], ["O", 0.8205, 0.6949, 0.7082], ["Al", 0.3225, 0.1796, 0.858], ["Mg", 0.2333, 0.3112, 0.7527], ["O", 0.3179, 0.4247, 0.6559], ["Al", 0.7913, 0.8088, 0.8366], ["O", 0.2999, 0.7218, 0.7115], ["Mg", 0.7901, 0.1741, 0.5749], ["Al", 0.4401, 0.3494, 0.687], ["O", 0.4952, 0.9551, 0.5006], ["O", 0.013, 0.6404, 0.8754]]}, "definitions": "The barrier for holes is the channel's valence edge less the insulator's, and that for electrons is the insulator's conduction edge less the channel's. By our own rule, the glass's valence edge passes over one filled level for every 20 anions, which in oxides usually puts it 0.2 to 0.7 eV under the highest, and with nitrogen can put it further. Its conduction edge passes over up to as many empty levels that are spread over fewer than ten atoms.", "run_times": ["r²SCAN and HSE06 on the channel's crystal in our DFT code (8 atoms): 227 s on 16 vCPUs (AMD EPYC).", "melt, quench and vibrations of the glass with PET-MAD, 6 runs (126 atoms): 2,616 to 4,400 s each on 4 vCPUs (AMD EPYC).", "r²SCAN relaxation of the glass in our DFT code, 6 runs (126 atoms): 61 to 354 s each on 16 vCPUs (AMD EPYC, Intel Xeon).", "levels of the glass in our DFT code, once with HSE06 and twice with dielectric-dependent PBE0, 6 runs (126 atoms): 252 to 393 s each on 16 vCPUs (AMD EPYC, Intel Xeon).", "melt and quench of the insulator on the channel with PET-MAD, 10 runs (251 atoms): 642 to 1,968 s each on 16 vCPUs (AMD EPYC, Intel Xeon).", "r²SCAN relaxation of the stack in our DFT code, 10 runs (251 atoms): 176 to 563 s each on 16 vCPUs (AMD EPYC, Intel Xeon)."]}